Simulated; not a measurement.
{"formula": "Rb2Ce2Te5", "space_group": "Cmce", "property": "orbital make-up of the electronic states", "method": {"name": "r²SCAN+rVV10, with Löwdin's projections of the states", "program": "our DFT code", "known_error": "In our tests on 61 crystals, our DFT code and VASP agreed within 0.05 eV on a centre and 1 point on a share nine times in ten, but another choice of orbitals often changes a share by 10 to 60% of itself, and typically moves a centre by 0.1 eV, or by 0.3 for an early metal's d and 0.7 for a metal's p."}, "notes": ["Our DFT code projects the states on free atoms' orbitals, made orthogonal by Löwdin's method, and our own script averages over energy, so counts and shares are approximate.", "A shell's centre is the mean energy of the middle 80% of its filled states, over all its element's atoms, and its marks are the means around their 10% and 90% points. Its count includes its share of the bonds, so a formally empty shell has one too.", "Energies are from the valence-band top, and states are counted down to −12 eV, or −17 for Rb 4p, Ce 5d, Te 5s and Te 5p. A shell may have gaps between its marks, so its centre is a mean and needn't be a level. Weight in a distant band can pull a mark far out, and the centre too.", "The shares of the highest filled and the lowest empty state are means over any states that are degenerate with them. Those within 0.3 eV can differ, since a flatter band nearby can outweigh that state.", "The rest of the states lies in shells that aren't named, such as most elements' outer s, or in no orbital, as between the atoms. Most metals' empty p shells aren't projected on, so their neighbours' counts and shares take in part of that weight.", "The d shell of Ce is wide enough to take in part of the neighbours' states, so its weight in the filled states can be too high.", "These states are calculated without spin–orbit coupling, which would split Ce 4f, Rb 4p and Te 5p, and could mix or swap the make-up of the band edges.", "The remaining notes are on the crystal's structure and ground state.", "r²SCAN leaves the 4f electron of trivalent Ce at the Fermi level, which can make an insulator a metal. A partly filled 4f shell has several states in r²SCAN, and a calculation can end in one that is up to 0.1 eV per atom above the lowest.", "The ground state's two gaps alone don't show whether spin–orbit coupling has inverted the bands.", "With spin–orbit coupling a gap in r²SCAN+rVV10 is usually too narrow, unless the bands are inverted, so it needn't be nearer the real one than the gap without."], "caution": "The crystal's structure or ground state is in some doubt; see the notes after the results.", "values": {"filled_shells": {"Rb 4p": {"electrons_per_atom": 6.0, "centre_eV": -11.36, "lower_mark_eV": -11.5, "upper_mark_eV": -10.8}, "Ce 5d": {"electrons_per_atom": 2.2, "centre_eV": null, "lower_mark_eV": null, "upper_mark_eV": -0.9}, "Ce 4f": {"electrons_per_atom": 1.1, "centre_eV": -0.77, "lower_mark_eV": -2.0, "upper_mark_eV": -0.1}, "Te 5s": {"electrons_per_atom": 1.7, "centre_eV": -10.33, "lower_mark_eV": -11.2, "upper_mark_eV": -9.4}, "Te 5p": {"electrons_per_atom": 4.5, "centre_eV": -1.93, "lower_mark_eV": -3.3, "upper_mark_eV": -0.5}}, "shares_within_0.3_eV_of_the_valence_band_top_percent": {"Te 5p": 67, "Ce 4f": 27, "Ce 5d": 3, "the rest": 3}, "shares_within_0.3_eV_of_the_conduction_band_bottom_percent": {"Ce 4f": 97, "Te 5p": 1, "Ce 5d": 1, "the rest": 1}, "shares_of_the_highest_filled_state_percent": {"Te 5p": 64, "Ce 4f": 33, "Ce 5d": 1, "the rest": 2}, "shares_of_the_lowest_empty_state_percent": {"Ce 4f": 90, "Ce 5d": 8, "the rest": 1}}, "structure": {"cell": {"a": 17.632, "b": 8.578, "c": 8.586}, "sites": [["Rb", "8d", 0.2053, 0, 0], ["Ce", "8f", 0, 0.1595, 0.3406], ["Te", "4a", 0, 0, 0], ["Te", "16g", 0.1133, 0.1454, 0.6453]], "relaxed_in": "r²SCAN+rVV10", "starting_structure": "a calculated one from the Alexandria database"}, "ground_state": {"method": "r²SCAN+rVV10", "program": "our DFT code", "energy_above_hull_meV_per_atom": 106, "magnetic_order": "none"}, "notes_on_the_results": {"notes": ["Part of Ce 5d lies far down, among the s bands, which pull its lower mark down to −9.4 eV, and can pull its centre too, which comes out at −2.90 eV, so neither is given as a value.", "The highest energy at which Rb 4p holds most of the states is −11.04 eV, with no empty range between that and the next filled states.", "The remaining notes are on the crystal's structure and ground state.", "In r²SCAN+rVV10, a gap as narrow as this crystal's is often half the real one, or less.", "Its Ce comes out tetravalent, with no moment, which is doubtful in a compound without N, O, F or Cl: in our tests Ce was trivalent in all 30 such compounds that had a gap and a measured structure, though most of their formulas ask for that. So the real crystal, if it exists, may have moments on Ce, and then a narrower gap or none, whatever the method's usual error."]}, "run_times": {"this_property": ["Our DFT code, r²SCAN+rVV10 single point with density of states (18 atoms, 4×4×4 k-mesh, 448-point k-mesh for the density of states): 1.9 min on 16 vCPUs (Intel Xeon)."]}}